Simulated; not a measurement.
{"formula": "LaEu2Pt3Pb3", "space_group": "Amm2", "property": "orbital make-up of the electronic states", "method": {"name": "r²SCAN, with Löwdin's projections of the states", "program": "our DFT code", "known_error": "In our tests on 61 crystals, our DFT code and VASP agreed within 0.05 eV on a centre and 1 point on a share nine times in ten, but another choice of orbitals often changes a share by 10 to 60% of itself, and typically moves a centre by 0.1 eV, or by 0.3 for an early metal's d and 0.7 for a metal's p."}, "notes": ["Our DFT code projects the states on free atoms' orbitals, made orthogonal by Löwdin's method, and our own script averages over energy, so counts and shares are approximate.", "A shell's centre is the mean energy of the middle 80% of its filled states, over all its element's atoms, and its marks are the means around their 10% and 90% points. Its count includes its share of the bonds, so a formally empty shell has one too.", "Energies are from the Fermi level, and states are counted down to −12 eV, or −17 for La 5d, Eu 5d, Pb 6s and Pb 6p. A shell may have gaps between its marks, so its centre is a mean and needn't be a level. Weight in a distant band can pull a mark far out, and the centre too.", "Densities of states are of both spins, and are converged to about 5%, except beside narrow peaks and in dips. Those at the Fermi level are averaged over about 0.1 eV, so beside a steep edge they take in its tail.", "The rest of the states lies in shells that aren't named, such as most elements' outer s, or in no orbital, as between the atoms. Most metals' empty p shells aren't projected on, so their neighbours' counts and shares take in part of that weight.", "The d shells of La and Eu are wide enough to take in part of the neighbours' states, so their weight in the filled states and at the Fermi level can be too high.", "The f shell of La is empty in the free atom, so its count is mixed in from other states, and its weight in the filled states and at the Fermi level depends much on the projection.", "These states are calculated without spin–orbit coupling, which would split Eu 4f, Pb 6p and Pt 5d.", "The remaining notes are on the crystal's structure and ground state.", "r²SCAN puts Eu's filled 4f levels too high, which narrows the gap of a compound of divalent Eu or closes it, and its volume can be 5% too small.", "r²SCAN can choose the wrong magnetic order in a metal."], "structure": {"cell": {"a": 4.155, "b": 13.52, "c": 7.864}, "sites": [["La", "2a", 0, 0, 0], ["Eu", "4d", 0, 0.2045, 0.3827], ["Pt", "2a", 0, 0, 0.5952], ["Pt", "4e", 0.5, 0.1615, 0.082], ["Pb", "2b", 0.5, 0, 0.3376], ["Pb", "4e", 0.5, 0.1316, 0.7119]], "relaxed_in": "r²SCAN", "starting_structure": "a calculated one from the Open Quantum Materials Database"}, "values": {"filled_shells": {"La 5d": {"electrons_per_atom": 2.1, "centre_eV": -2.67, "lower_mark_eV": -6.3, "upper_mark_eV": -0.3}, "La 4f": {"electrons_per_atom": 0.2, "centre_eV": -1.99, "lower_mark_eV": -3.7, "upper_mark_eV": -0.2}, "Eu 5d": {"electrons_per_atom": 1.7, "centre_eV": -3.02, "lower_mark_eV": -8.3, "upper_mark_eV": -0.3}, "Eu 4f": {"electrons_per_atom": 6.8, "centre_eV": -0.32, "lower_mark_eV": -0.5, "upper_mark_eV": -0.2}, "Pt 5d": {"electrons_per_atom": 9.0, "centre_eV": -3.15, "lower_mark_eV": -4.0, "upper_mark_eV": -2.1}, "Pb 6s": {"electrons_per_atom": 1.5, "centre_eV": -8.89, "lower_mark_eV": -10.3, "upper_mark_eV": -4.3}, "Pb 6p": {"electrons_per_atom": 2.6, "centre_eV": -2.68, "lower_mark_eV": -5.2, "upper_mark_eV": -0.4}}, "states_at_the_fermi_level_per_eV_per_atom": 0.93, "mean_states_per_eV_per_atom_in_ranges_from_the_fermi_level": {"−1.5 to 0 eV": 1.49, "−0.3 to 0 eV": 2.56, "0 to 0.3 eV": 0.52, "0 to 1.5 eV": 0.46}, "shares_at_the_fermi_level_percent": {"Eu 4f": 38, "Pb 6p": 24, "Eu 5d": 13, "La 5d": 9, "Pt 5d": 8, "La 4f": 1, "Pb 6s": 1, "the rest": 6}, "states_at_the_fermi_level_per_eV_per_atom_of_its_element": {"La 5d": 0.75, "La 4f": 0.093, "Eu 5d": 0.55, "Eu 4f": 1.61, "Pt 5d": 0.23, "Pb 6s": 0.024, "Pb 6p": 0.66}}, "ground_state": {"method": "r²SCAN", "program": "our DFT code", "energy_above_hull_meV_per_atom": 0, "magnetic_order": "antiferromagnetic"}, "notes_on_the_results": {"notes": ["Within 1.5 eV of the Fermi level the density of states, per eV and atom and averaged over about 0.1 eV, is highest (6.08) at −0.30 eV. It stays above half of that from −0.42 to −0.18 eV. Within 1.5 eV of the Fermi level it is lowest (0.35) at +0.30 eV."]}, "run_times": {"this_property": ["Our DFT code, r²SCAN single point with density of states (18 atoms, 135 k-points, 720-point k-mesh for the density of states, spin-polarised): 4.3 min on 16 vCPUs (Intel Xeon)."]}}